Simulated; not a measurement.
{"formula": "YPSe3S", "space_group": "P-1", "property": "point defect", "of": {"defect": "N on Se's site", "site": ["Se", "2i", 0.1225, 0.533, 0.7679]}, "method": {"name": "r²SCAN+rVV10 supercell at one k-point, searched from several starting structures in PBEsol, corrected for its size, and set against HSE06's band edges", "program": "VASP 6.6.1, with our DFT code for the band edges and the permittivity, and pydefect 0.10.1 for the correction", "known_error": "Twenty-four acceptors' levels were 0.26 eV from measured ones on average, and mostly too deep, and localised holes were up to 0.8 eV too deep; formation energies were 0.5 eV off for Schottky and Frenkel pairs, nearly all in halides, and a like calculation of neutral oxygen vacancies was 0.8 eV off."}, "notes": ["N₂ is taken as no richer than at 1000 K and 1 bar, and all else is at 0 K.", "Only the nearest neighbours are listed, so longer bonds may be left out.", "The remaining notes are on the crystal's structure and ground state.", "The gap in r²SCAN+rVV10 is typically 20 to 30% too narrow, by our tests."], "caution": "Some of these results are doubtful; see the notes after them.", "structure": {"cell": {"a": 6.664, "b": 6.819, "c": 7.162, "alpha": 84.92, "beta": 88.39, "gamma": 80.21}, "sites": [["Y", "2i", 0.2122, 0.1963, 0.0662], ["P", "2i", 0.3076, 0.7704, 0.7986], ["Se", "2i", 0.0753, 0.0421, 0.7341], ["Se", "2i", 0.1225, 0.533, 0.7679], ["Se", "2i", 0.4276, 0.2614, 0.3846], ["S", "2i", 0.3949, 0.7772, 0.0727]], "relaxed_in": "r²SCAN+rVV10", "starting_structure": "a calculated one from the Open Quantum Materials Database"}, "values": {"host_band_gap_eV": 2.15, "stable_charges": [1, 0, -1], "transition_levels": [{"charges": "+1/0", "above_valence_band_eV": null, "below_conduction_band_eV": null}, {"charges": "0/-1", "above_valence_band_eV": 0.8, "below_conduction_band_eV": 1.34, "kind": "hole localised at the defect"}], "formation_energy_with_fermi_level_at_valence_band_top_eV": {"+1": 1.45, "0": 1.64, "-1": 2.44}, "formation_energy_with_fermi_level_in_mid_gap_eV": 1.37, "growth_for_these_energies": {"favours_the_defect": "most", "chemical_potentials_from_elements_at_0_K_eV": {"N": -1.03, "Se": -0.17}, "in_equilibrium_with": ["the phases into which the crystal would decompose, in its place", "N₂ gas at 1000 K and 1 bar", "elemental P", "solid YPSe₄ (structure by analogy)", "solid YPS₄ from the Materials Project", "solid Y₂S₃ from the Materials Project"]}, "unpaired_electrons": {"+1": 0, "0": 1, "-1": 0}, "capture_of_a_carrier": {"charge_before": 0, "captures": "electron", "zero_phonon_line_eV": 1.35, "relaxation_energy_eV": 0.48, "mean_phonon_energy_meV": 33, "huang_rhys_factor": 14.4, "classical_barrier_to_nonradiative_capture_eV": 0.39, "emission_peak_if_radiative_eV": 0.87, "emission_width_at_300_K_eV": 0.4}}, "ground_state": {"method": "r²SCAN+rVV10", "program": "our DFT code", "energy_above_hull_meV_per_atom": 15, "magnetic_order": "none"}, "notes_on_the_results": {"notes": ["Charges from +1 to −1 were calculated, in a supercell of 48 atoms whose images lie 11.0 Å apart. There, at one mean-value k-point, away from Γ, VASP relaxed eleven defect structures with PBEsol, and then, with r²SCAN+rVV10, the best at each charge that the defect held. A relaxation stops, often at its first step in the second functional, once it is predicted to gain under 4 meV more in the first or 8 meV in the second, and that gain is counted. One that runs out of steps may have up to 50 meV left. The size correction (after Kumagai and Oba) uses a static permittivity of 5.5 to 10.8 by axis. Of three sites it is on the one that is lowest at a charge of −1, by 0.24 and 0.76 eV in PBEsol. Its other charges were started only there, and on another site its levels may differ.", "Aligned by the mean electrostatic potential, HSE06's valence-band top lies 0.30 eV below r²SCAN+rVV10's, and its conduction-band bottom 0.27 eV above r²SCAN+rVV10's, whose gap is 1.58 eV with the supercell's settings. Unless it is said below, a deep level stays put while those edges move, so its depth changes by that edge's shift.", "The level (+1/0) isn't settled, since if the localised hole comes out too deep, it comes out too near the valence band. The crossing (+1/−1) doesn't depend on that, and lies 0.50 eV above the valence-band top. At the level (0/−1) the hole is localised on a single Se (one with 1 P and 1 Y neighbours). Its energy is taken from the orbital that it empties, in the distorted cell with that orbital filled, since r²SCAN would spread it out, and moves with the valence-band top from r²SCAN to HSE06.", "At a charge of −1, it has 1 P at 1.59 Å and 2 Y at 2.26 to 2.32 Å, where Se had 1 P at 2.22 Å and 2 Y at 2.94 to 2.99 Å, and lies 1.1 Å off the site. At a charge of +1, it has 1 P at 1.57 Å and 2 Y at 2.26 to 2.32 Å, where Se had 1 P at 2.22 Å and 2 Y at 2.94 to 2.99 Å, and lies 1.3 Å off the site, and one Se atom has moved 1.5 Å off its site, and one S and one Se have formed a bond of 2.23 Å. At a charge of 0 the defect has the localised hole. 56% of its orbital is on one Se, with 12% on one S and 7% on another Se nearby. The first Se's bond to P, of 2.21 Å, lengthens by 0.06 Å, and its bond to Y, of 2.80 Å, lengthens by 0.19 Å. Farther out, two S at 3.51 to 6.81 Å move most, by 0.28 Å inwards.", "These energies put the crystal 15 meV per atom above its competing phases of other formulas, which is within the functional's error, so it is taken as level with them, which narrows the chemical potentials' range or fixes them.", "At a charge of 0 the defect can capture an electron from the conduction-band bottom, which frees 1.35 eV. The atoms then move, by 5.0 amu^½ Å in mass-weighted distance, and give 0.48 eV to phonons, so the emission peaks at 0.87 eV. Of that relaxation, 0.11 eV is the correction for the cell's size, mostly for the ions' polarisation beyond it. The motion and its forces are only those within the cell. By the forces that set off that motion, the phonons' mean energy is 33 meV, and so the Huang–Rhys factor is 14. That makes the band 0.30 eV wide at half its height in the cold, and 0.40 eV at 300 K. The two states' parabolas cross 0.39 eV up, which is the classical barrier to capture without light. Any error in HSE06's gap passes into these energies. Stiff modes rule the phonons' mean energy, so the Huang–Rhys factor is a lower bound. In our tests in GaN, this method's emission peaks were 0.15 to 0.9 eV too low.", "At a charge of +1 at least one starting structure didn't settle, or rearranged the whole cell, and is left out.", "By this method a hole also traps itself in the perfect crystal, by 0.25 eV, so no more than the rest of its depth binds it to the defect.", "These numbers aren't settled, and are only for information. Counted from the valence-band top, the runs put the level (+1/0) at 0.19 eV.", "The remaining notes are on the crystal's structure and ground state.", "Another structure of this formula, one from OQMD in space group P-1 too but with its atoms arranged differently, lies 13 meV per atom below the crystal."]}, "run_times": {"this_property": ["Our DFT code, r²SCAN single point (12 atoms, 36 k-points): 11 s on 4 vCPUs (AMD EPYC).", "Our DFT code, r²SCAN single point (12 atoms, 140 k-points): 12 s on 16 vCPUs (AMD EPYC).", "Our DFT code, r²SCAN single point with band energies, 2 runs (12 atoms, 36 k-points): 9 s (bands at 66 k-points) and 17 s (bands at 126 k-points) on 16 vCPUs (AMD EPYC).", "Our DFT code, r²SCAN single point with band energies, 3 runs (12 atoms): from 16 s (60 k-points, bands at 4 k-points) to 18 s (36 k-points, bands at 15 k-points) on 4 vCPUs (AMD EPYC), summing to 51 s.", "Our DFT code, HSE06 single point with band energies (12 atoms, 36 k-points, bands at 5 k-points): 3.5 min on 16 vCPUs (AMD EPYC).", "Our DFT code, r²SCAN DFPT Γ-point phonons, permittivity and Born charges with their ground state (12 atoms, 48 k-points, further k-points of its own for the field's response): 71 s on 16 vCPUs (Intel Xeon).", "pydefect, finite-size charge corrections, 13 runs: 2 to 3 s each on 4 vCPUs (AMD EPYC), summing to 35 s.", "Its runs, timed or not, include those on the perfect crystal, and any on an element, but not those behind its hull of competing phases."]}}